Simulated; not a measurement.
{"formula": "Pd3Ge", "space_group": "I4/mcm", "property": "plasma frequency and Fermi velocity", "method": {"name": "r²SCAN", "program": "The DFT code and BoltzTraP2 26.3.1", "known_error": "In our tests on 28 metals, its plasma frequencies missed the measured ones by 13% in the median and were mostly too high, most of all in the magnets Fe and FeSn, at 1.7 and 2.6 times the measured."}, "notes": ["BoltzTraP2 interpolated the bands from 1063 irreducible k-points. The sums over the Fermi surface are at 300 K, without spin–orbit coupling. The plasma frequency is Drude's, unscreened. All electrons are taken to have one mean free path λ, which isn't calculated. Correlations that make electrons heavier are left out."], "caution": "The crystal's structure or ground state is in some doubt; see the notes after the results.", "values": {"plasma_frequency_eV": 2.21, "rms_fermi_velocity_1e5_m_per_s": 4.14, "resistivity_times_mean_free_path_1e-16_ohm_m2": 46.4, "lowest_plasma_frequency_eV": 2.08, "highest_plasma_frequency_eV": 2.27, "resistivity_times_mean_free_path_along_best_axis_1e-16_ohm_m2": 41.5, "resistivity_times_mean_free_path_along_worst_axis_1e-16_ohm_m2": 60.8}, "structure": {"cell": {"a": 5.444, "c": 8.036}, "sites": [["Pd", "4a", 0, 0, 0.25], ["Pd", "8h", 0.1896, 0.6896, 0], ["Ge", "4b", 0, 0.5, 0.25]], "relaxed_in": "r²SCAN", "starting_structure": "a calculated one, made by putting other elements into a structure from the Materials Project or the Crystallography Open Database and relaxing it with the learned potential PET-OMat"}, "ground_state": {"method": "r²SCAN", "program": "dft", "energy_above_hull_meV_per_atom": 21, "magnetic_order": "none"}, "notes_on_the_results": {"notes": ["The plasma frequency is 2.27 eV in the ab plane and 2.08 along c, with a root mean square of 2.21. On their own k-mesh, these sums have 0.16 states per eV and atom at the Fermi level.", "The resistivity times λ is 41.5 × 10⁻¹⁶ Ω m² in the ab plane and 60.8 along c, with a harmonic mean of 46.4.", "The remaining notes are on the crystal's structure and ground state.", "The crystal lies 21 meV per atom above another structure of this formula, one built by analogy with a form of Pd₃Si, in space group Pnma."]}, "run_times": {"this_property": ["r²SCAN single point with band energies, 2 runs (8 atoms, 7×7×7 k-mesh): 21 s (bands at 66 k-points) and 22 s (bands at 163 k-points) on 4 vCPUs (AMD EPYC).", "r²SCAN single point with band energies, 5 runs (8 atoms, 7×7×7 k-mesh): from 10 s (bands at 405 k-points) to 17 s (bands at 1,063 k-points) on 16 vCPUs (AMD EPYC), summing to 62 s.", "BoltzTraP2, band interpolation and Boltzmann transport, 4 runs (8 atoms, 4 bands): from 4 s (66 irreducible k-points) to 12 s (1,063 irreducible k-points) on 4 vCPUs (AMD EPYC), summing to 25 s.", "Together these used 21 vCPU-minutes."]}}